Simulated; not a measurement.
{"formula": "La4PtO7", "space_group": "C2/m", "property": "spin–orbit splittings at the band edges", "method": {"name": "r²SCAN with spin–orbit coupling", "program": "dft", "known_error": "In our tests on 11 semiconductors with no atom heavier than tellurium, r²SCAN's split-off energies were typically 5% under the measured ones (in Carrier and Wei, arXiv:cond-mat/0403409), while its gaps are usually too narrow, and its spin splittings have had only one test against measurement (Sakano et al., arXiv:1205.3005)."}, "notes": ["The bands, and so the gap, were made self-consistent with spin–orbit coupling, with no atom moved.", "The crystal has an inversion, which with time reversal keeps every level twofold, so no band's spins are split.", "Coordinates of k are in the reciprocal axes of the conventional cell."], "caution": "The crystal's structure or ground state is in some doubt; see the notes after the results.", "structure": {"cell": {"a": 13.441, "b": 4.053, "c": 9.372, "beta": 132.99}, "sites": [["La", "4i", 0.2497, 0, 0.8395], ["La", "4i", 0.4159, 0, 0.6142], ["Pt", "2a", 0, 0, 0], ["O", "2b", 0, 0.5, 0], ["O", "4i", 0.0893, 0, 0.891], ["O", "4i", 0.2022, 0, 0.5525], ["O", "4i", 0.3693, 0, 0.3067]], "relaxed_in": "r²SCAN", "starting_structure": "a calculated one, made by putting other elements into a structure from the Materials Project or the Crystallography Open Database and relaxing it with the learned potential PET-OMat"}, "values": {"r²SCAN_gap_without_the_coupling_eV": 0.73, "r²SCAN_gap_with_the_coupling_eV": 0.66, "valence_top_at": "near k = (0.33, 0.5, 0)", "conduction_bottom_at": "zone-boundary point k = (1, 0, −0.5)", "valence_spin_splitting_meV": 0, "valence_spin_splitting_coefficient_α_eV_Å": 0, "conduction_spin_splitting_meV": 0, "conduction_spin_splitting_coefficient_α_eV_Å": 0}, "ground_state": {"method": "r²SCAN", "program": "dft", "energy_above_hull_meV_per_atom": 14, "magnetic_order": "none"}, "notes_on_the_results": {"notes": ["Without the coupling, neither edge is a threefold level that lies clear of the other bands, so no split-off energy is given.", "The remaining notes are on the crystal's structure and ground state.", "The crystal lies 14 meV per atom above another structure of this formula, one built by analogy in space group P-1.", "In our tests on compounds of Rh, Ir, Pd, Pt or Au with oxygen or a halogen, so narrow a gap in r²SCAN was typically 45 to 65% narrower than HSE06's, which may itself be too wide."]}, "run_times": {"this_property": ["r²SCAN+SOC single point with band energies (12 atoms, 81 k-points, with a search for the band edges over many further k-points): 14 s on 16 vCPUs (AMD EPYC)."]}}